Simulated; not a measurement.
{"formula": "Ti2NbZn3", "space_group": "P4/mmm", "property": "orbital make-up of the electronic states", "method": {"name": "r²SCAN, with Löwdin's projections of the states", "program": "our DFT code", "known_error": "In our tests on 61 crystals, our DFT code and VASP agreed within 0.05 eV on a centre and 1 point on a share nine times in ten, but another choice of orbitals often changes a share by 10 to 60% of itself, and typically moves a centre by 0.1 eV, or by 0.3 for an early metal's d and 0.7 for a metal's p."}, "notes": ["Our DFT code projects the states on free atoms' orbitals, made orthogonal by Löwdin's method, and our own script averages over energy, so counts and shares are approximate.", "A shell's centre is the mean energy of the middle 80% of its filled states, over all its element's atoms, and its marks are the means around their 10% and 90% points. Its count includes its share of the bonds, so a formally empty shell has one too.", "In our tests against measurement (in arXiv:1505.05245 and arXiv:2007.11150), r²SCAN put the d states of Zn and Cd 1.6 to 3.2 eV too high.", "Energies are from the Fermi level, and states are counted down to −17 eV. A shell may have gaps between its marks, so its centre is a mean and needn't be a level. Weight in a distant band can pull a mark far out, and the centre too.", "Densities of states are of both spins, and are converged to about 5%, except beside narrow peaks and in dips. Those at the Fermi level are averaged over about 0.1 eV, so beside a steep edge they take in its tail.", "The rest of the states lies in shells that aren't named, such as most elements' outer s, or in no orbital, as between the atoms. Most metals' empty p shells aren't projected on, so their neighbours' counts and shares take in part of that weight.", "The remaining notes are on the crystal's structure and ground state.", "r²SCAN can give a metal moments that are too large, or that the real one lacks, and can choose the wrong order."], "caution": "The crystal's structure or ground state is in some doubt; see the notes after the results.", "values": {"filled_shells": {"Ti 3d": {"electrons_per_atom": 3.2, "centre_eV": -1.47, "lower_mark_eV": -4.2, "upper_mark_eV": -0.3}, "Nb 4d": {"electrons_per_atom": 4.7, "centre_eV": -1.93, "lower_mark_eV": -5.0, "upper_mark_eV": -0.5}, "Zn 3d": {"electrons_per_atom": 9.9, "centre_eV": -7.24, "lower_mark_eV": -7.5, "upper_mark_eV": -6.9}}, "states_at_the_fermi_level_per_eV_per_atom": 0.48, "mean_states_per_eV_per_atom_in_ranges_from_the_fermi_level": {"−1.5 to 0 eV": 0.82, "−0.3 to 0 eV": 0.54, "0 to 0.3 eV": 0.44, "0 to 1.5 eV": 0.62}, "shares_at_the_fermi_level_percent": {"Ti 3d": 58, "Nb 4d": 26, "Zn 3d": 2, "the rest": 15}, "states_at_the_fermi_level_per_eV_per_atom_of_its_element": {"Ti 3d": 0.82, "Nb 4d": 0.75, "Zn 3d": 0.015}}, "structure": {"cell": {"a": 2.827, "c": 11.658}, "sites": [["Ti", "2g", 0, 0, 0.3344], ["Nb", "1a", 0, 0, 0], ["Zn", "1d", 0.5, 0.5, 0.5], ["Zn", "2h", 0.5, 0.5, 0.1701]], "relaxed_in": "r²SCAN", "starting_structure": "a calculated one from the Alexandria database"}, "ground_state": {"method": "r²SCAN", "program": "our DFT code", "energy_above_hull_meV_per_atom": 21, "magnetic_order": "antiferromagnetic", "kind_of_order_is_decided_in_this_method": false}, "notes_on_the_results": {"notes": ["Within 1.5 eV of the Fermi level the density of states, per eV and atom and averaged over about 0.1 eV, is highest (1.07) at −1.05 eV. It stays above half of that from −2.43 to −0.12 eV, which reaches beyond those 1.5 eV. Within 1.5 eV of the Fermi level it is lowest (0.44) at +0.20 eV.", "The remaining notes are on the crystal's structure and ground state.", "The magnetic order is undecided, since the lowest states are too close to rank with confidence."]}, "run_times": {"this_property": ["Our DFT code, r²SCAN single point with density of states (12 atoms, 507 k-points, 1,587-point k-mesh for the density of states, spin-polarised): 31 s on 16 vCPUs (AMD EPYC)."]}}